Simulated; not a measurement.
{"material": "4 layers of WS₂, stacked as AbA BcB AbA BcB", "series": ["4 layers of WS₂: the stacking changes", "WS₂ in alternating (ABA) stacking: the number of layers changes"], "method": "Plane-wave PAW DFT in VASP, with static nuclei and a dipole correction, for a free-standing stack. It's relaxed in r²SCAN+rVV10 at 380 eV and 12×12 k-points, and again in each of rev-vdW-DF2, optB86b-vdW and LDA, on that method's own lattice. The lattice is the lone layer's. HSE06-D3(BJ) gives single points on the r²SCAN+rVV10 structures, at 350 eV and 6×6 k-points. Levels are generalised Kohn–Sham ones, on the mesh and the lines of symmetry, or for HSE06 on its mesh and at the main method's edges and valleys. Spin–orbit coupling is left out unless it's named, and starts with spin were tried in r²SCAN+rVV10. Each layer's type of structure is assumed, and it may never have been made in that form. The stacking is chosen, and keeps its threefold symmetry. It needn't be the lowest. The FFT grids are set by hand, so that compared runs share them, and VASP warns wherever one is under its accurate size.", "definitions": "A stacking's letters are its planes' sites from the bottom, with capitals for the anions and a space between layers. Two layers are parallel if the sites run the same way from the first plane of each to its second. The binding energy is against the layers alone on the same lattice, per area of one interface, and a spacing is between the facing planes of atoms. The potential's step is the electrostatic potential in the vacuum above less that below, and so is positive where the dipole points up. An electron's vacuum level is that much higher below than above. The polarisation is the dipole per area, which is ε₀ times the step. The moved electrons are those that cross the middle of a gap as the layers are put together.", "known_errors": ["Against measurements, r²SCAN+rVV10's mean absolute error, as a share of their mean, is 16% for the steps of BN's and four dichalcogenides' parallel stacks of 2 to 6 layers (chiefly Wang et al., arXiv:2108.07659, and Cao et al., arXiv:2407.20303; 14 values, mostly too low; 18% in changes between like cases, with 13 of 16 the right way; mark met); 0.3% for hexagonal layers' lattice constants, against their bulk crystals' (11 values, mostly too high; 2.2% in changes between like cases, with 53 of 53 the right way; mark met); 1.6% for the distances between layers' middles, against their bulk crystals' (13 values, mostly too high; 3.4% in changes between like cases, with 67 of 67 the right way; mark met). The marks are our own, and were set beforehand.", "r²SCAN+rVV10's steps are 10% off measured ones in bilayers and 20% in thicker stacks, for BN and dichalcogenides. It puts MoS₂'s above those of WS₂, MoSe₂ and WSe₂, where the one study of all four puts it lowest.", "The LDA has no long-range dispersion. Its binding energies in an early sample of bilayers differ from r²SCAN+rVV10's by 34% (144 cases, mostly below, and 50% at worst).", "Band edges and gaps weren't checked against measurements. These methods' gaps, HSE06's included, are usually under a free layer's quasiparticle gap."], "layers": [{"layer": "WS₂", "structure": "trigonal prismatic (H)", "r²SCAN+rVV10": {"own_lattice_constant_A": 3.173, "strain_percent": 0.0, "size_of_its_own_step_V": 0.0}}], "each_layer_against_the_one_below": ["parallel", "parallel", "parallel"], "lattice_constant_A": {"r²SCAN+rVV10": 3.173, "rev-vdW-DF2": 3.17, "optB86b-vdW": 3.168, "LDA": 3.131}, "binding_energy_meV_per_A2": {"r²SCAN+rVV10": 22.2, "LDA": 12.1}, "spacings_from_the_bottom_A": {"r²SCAN+rVV10": [3.129, 3.122, 3.131], "rev-vdW-DF2": [3.051, 3.05, 3.052], "optB86b-vdW": [3.067, 3.065, 3.068], "LDA": [2.936, 2.941, 2.938]}, "potential's_step_mV": {"r²SCAN+rVV10": -53.1, "rev-vdW-DF2": -60.9, "optB86b-vdW": -57.2, "LDA": -80.5, "HSE06-D3(BJ)": -47.3}, "methods_agree_on_its_sign": "yes", "polarisation_pC_per_m": {"r²SCAN+rVV10": -0.47, "rev-vdW-DF2": -0.539, "optB86b-vdW": -0.506, "LDA": -0.713, "HSE06-D3(BJ)": -0.419}, "rise_of_the_mean_potential_at_the_atoms_from_each_layer_to_the_next_mV": {"r²SCAN+rVV10": [-46.1, 54.0, -60.4], "rev-vdW-DF2": [-51.4, 59.9, -68.4], "rev-vdW-DF2 with spin–orbit coupling": [-50.7, 59.2, -67.9], "optB86b-vdW": [-48.8, 56.5, -63.9], "LDA": [-65.5, 77.0, -90.5], "HSE06": [-41.5, 48.5, -54.0]}, "electrons_moved_up_across_each_gap_1e12_per_cm2": {"r²SCAN+rVV10": [1.62, -1.73, 1.73]}, "gap_eV": {"r²SCAN+rVV10": 1.307, "rev-vdW-DF2": 1.129, "rev-vdW-DF2 with spin–orbit coupling": 0.998, "optB86b-vdW": 1.159, "LDA": 1.012, "HSE06": 1.721}, "valence_and_conduction_edges_against_the_vacuum_above_eV": {"r²SCAN+rVV10": [-5.371, -4.063], "rev-vdW-DF2": [-5.408, -4.279], "rev-vdW-DF2 with spin–orbit coupling": [-5.402, -4.404], "optB86b-vdW": [-5.375, -4.217], "LDA": [-5.337, -4.324], "HSE06": [-5.574, -3.853]}, "their_places": {"r²SCAN+rVV10": ["Γ, with 11%, 43%, 37% and 10% on the layers from the bottom", "0.53 of the way from Γ to K, with 15%, 29%, 42% and 14% on the layers from the bottom"], "rev-vdW-DF2 with spin–orbit coupling": ["Γ, with 11%, 43%, 36% and 10% on the layers from the bottom", "0.53 of the way from Γ to K, with 16%, 28%, 42% and 14% on the layers from the bottom"], "HSE06": ["Γ, with 11%, 42%, 37% and 10% on the layers from the bottom", "K, with 0%, 0%, 100% and 0% on the layers from the bottom"]}, "r²SCAN+rVV10_structure": {"cell_A": [[2.7482, -1.5867, 0.0], [2.7482, 1.5867, 0.0], [0.0, 0.0, 37.0]], "fractional_positions": {"S": "0.0000 0.0000 0.2041; 0.0000 0.0000 0.2886; 0.3333 0.3333 0.3732; 0.3333 0.3333 0.4578; 0.0000 0.0000 0.5422; 0.0000 0.0000 0.6268; 0.3333 0.3333 0.7114; 0.3333 0.3333 0.7960", "W": "0.3333 0.3333 0.2463; 0.6667 0.6667 0.4155; 0.3333 0.3333 0.5845; 0.6667 0.6667 0.7537"}}, "run_times": ["r²SCAN+rVV10 relaxation in VASP, 3 runs (3 atoms): 62 to 145 s each on 8 vCPUs (AMD EPYC).", "r²SCAN+rVV10 relaxation in VASP (12 atoms): 553 s on 16 vCPUs (AMD EPYC).", "r²SCAN+rVV10 single point and bands in VASP (12 atoms): 435 s on 32 vCPUs (Intel Xeon).", "rev-vdW-DF2 relaxation in VASP, 3 runs (3 to 12 atoms): 58 to 183 s each on 8 vCPUs (AMD EPYC).", "rev-vdW-DF2 single point and bands in VASP (12 atoms): 291 s on 16 vCPUs (Intel Xeon).", "rev-vdW-DF2 single point and bands with spin–orbit coupling in VASP (12 atoms): 710 s on 32 vCPUs (AMD EPYC).", "optB86b-vdW relaxation in VASP, 3 runs (3 to 12 atoms): 50 to 360 s each on 8 vCPUs (AMD EPYC).", "optB86b-vdW single point and bands in VASP (12 atoms): 302 s on 16 vCPUs (AMD EPYC).", "LDA relaxation in VASP, 3 runs (3 to 12 atoms): 27 to 279 s each on 8 vCPUs (AMD EPYC).", "LDA single point and bands in VASP (12 atoms): 167 s on 16 vCPUs (AMD EPYC).", "r²SCAN+rVV10 single points with spin in VASP (12 atoms): 845 s on 16 vCPUs (AMD EPYC).", "r²SCAN+rVV10 single points of the layers, together and alone, in VASP (12 atoms): 367 s on 16 vCPUs (AMD EPYC).", "HSE06-D3(BJ) single point in VASP (12 atoms): 1,251 s on 32 vCPUs (AMD EPYC)."]}